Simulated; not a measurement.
{"formula": "Tl4PbCdO8", "space_group": "R3m", "property": "band gap", "method": {"name": "HSE06, without phonons or spin–orbit coupling, but for the values that name the coupling", "program": "dft", "known_error": "In our tests on 27 semiconductors to which it gave under 1 eV, HSE06 missed the measured gap by 0.2 eV on average."}, "notes": ["HSE06's band edges were sought on its k-mesh, at points where the ground state's bands lie at or near their edges, and where its own levels pointed to a narrower gap. So a place that symmetry doesn't fix is usually taken from those bands, and is only rough.", "The change that spin–orbit coupling makes to the gap is from HSE06 made self-consistent with it.", "Coordinates of k are in the reciprocal axes of the conventional cell."], "caution": "The crystal's structure or ground state is in some doubt; see the notes after the results.", "structure": {"cell": {"a": 6.826, "c": 16.681}, "sites": [["Tl", "3a", 0, 0, 0], ["Tl", "9b", 0.1666, 0.8334, 0.4595], ["Pb", "3a", 0, 0, 0.626], ["Cd", "3a", 0, 0, 0.254], ["O", "3a", 0, 0, 0.389], ["O", "3a", 0, 0, 0.8601], ["O", "9b", 0.1444, 0.8556, 0.7106], ["O", "9b", 0.1829, 0.8171, 0.2096]], "relaxed_in": "r²SCAN", "starting_structure": "a calculated one from the Alexandria database"}, "values": {"band_gap_eV": 0.25, "gap_type": "indirect", "valence_top_at": "near k = (0.26, 0.48, 0.47)", "conduction_bottom_at": "zone-boundary point k = (0.5, 0, 0.5)", "least_direct_gap_eV": 0.71, "least_direct_gap_at": "near k = (0.37, 0.37, 0)", "band_gap_with_spin_orbit_eV": 0.24, "least_direct_gap_with_spin_orbit_eV": 0.69}, "ground_state": {"method": "r²SCAN", "program": "dft", "energy_above_hull_meV_per_atom": 62, "band_gap_eV": 0.0, "band_gap_with_spin_orbit_eV": 0.0, "magnetic_order": "none"}, "notes_on_the_results": {"notes": ["The remaining notes are on the crystal's structure and ground state.", "The ground state's bands, in r²SCAN, touch or overlap only slightly, and that functional can close a real gap."]}, "run_times": {"this_property": ["HSE06 single point with band energies, 3 runs (14 atoms, 4×4×4 k-mesh): from 33 s (bands at 3 k-points) to 2.6 min (bands at 7 k-points) on 16 vCPUs, summing to 4.5 min.", "HSE06+SOC single point with band energies, 3 runs (14 atoms, 4×4×4 k-mesh): from 5.8 min (bands at 2 k-points) to 7.6 min (bands at 7 k-points) on 32 vCPUs (Intel Xeon), summing to 21 min.", "Together these used 12 vCPU-hours."]}}